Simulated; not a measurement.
{"formula": "Ba3Ce2(CO3)5F2", "space_group": "C2/m", "property": "refractive index and optical absorption", "method": {"name": "r²SCAN+U by independent particles, moved to HSE06's gap, without excitons, local fields, phonons or spin–orbit coupling", "program": "dft", "known_error": "We have no test on magnets, and in our tests on 54 other crystals with direct gaps over 1.2 eV, it missed the refractive index measured below the gap by 3% on average."}, "notes": ["Spin–orbit coupling, which is left out, splits a partly filled f shell, and may change the gap and this spectrum markedly.", "The onsets share the error of HSE06's gap. We have no test on such magnets, and in our tests on 44 magnetic insulators of 3d metals HSE06 missed the measured gap by 0.7 eV on average.", "Coordinates of k are in the reciprocal axes of the conventional cell.", "The remaining notes are on the crystal's structure and ground state.", "In our tests on UO₂, CeO₂ and CeF₃, the gap in r²SCAN+U was about 1 to 3 eV too narrow (against the measured gaps in Chen and Kaltsoyannis, J. Phys. Chem. C 126, 11426, 2022; Lukens et al., Chemical Science, 2023; and Itoh et al., Journal of Luminescence, 2009).", "r²SCAN+U can choose the wrong magnetic order, or give one to a crystal that really has none."], "caution": "The crystal's structure or ground state is in some doubt; see the notes after the results.", "structure": {"cell": {"a": 21.415, "b": 5.088, "c": 13.222, "beta": 94.74}, "sites": [["Ba", "2a", 0, 0, 0], ["Ba", "2d", 0, 0.5, 0.5], ["Ba", "4i", 0.1858, 0, 0.5952], ["Ba", "4i", 0.3076, 0, 0.8992], ["Ce", "4i", 0.1004, 0, 0.3148], ["Ce", "4i", 0.395, 0, 0.2116], ["C", "4i", 0.0411, 0, 0.7006], ["C", "4i", 0.15, 0, 0.9601], ["C", "4i", 0.2543, 0, 0.2243], ["C", "4i", 0.3392, 0, 0.598], ["C", "4i", 0.4516, 0, 0.8535], ["O", "4i", 0.0992, 0, 0.7344], ["O", "4i", 0.1943, 0, 0.2196], ["O", "4i", 0.2055, 0, 0.0032], ["O", "4i", 0.3976, 0, 0.6319], ["O", "4i", 0.4904, 0, 0.1139], ["O", "8j", 0.0121, 0.2188, 0.6869], ["O", "8j", 0.0781, 0.2809, 0.1593], ["O", "8j", 0.1208, 0.2186, 0.9413], ["O", "8j", 0.1893, 0.2799, 0.4158], ["O", "8j", 0.2149, 0.2829, 0.7757], ["F", "4i", 0.0727, 0, 0.4846], ["F", "4i", 0.3754, 0, 0.3876]], "relaxed_in": "r²SCAN+U (U = 1 eV on Ce)", "starting_structure": "a calculated one from the Materials Project"}, "values": {"refractive_index_at_long_wavelengths": 1.66, "electronic_permittivity": 2.75, "refractive_index_at_589_nm": 1.67, "refractive_index_at_589_nm_by_polarisation": {"at 12° from c": 1.58, "along b": 1.71, "at 17° from a": 1.71}, "birefringence_at_long_wavelengths": 0.126, "birefringence_at_589_nm": 0.131, "abbe_number": 80, "onset_of_direct_absorption_at_1_per_μm_eV": 6.55, "onset_above_band_gap_eV": 1.84, "onset_of_direct_absorption_at_10_per_μm_eV": 8.59, "direct_absorption_at_589_nm_per_μm": 0, "efficiency_of_an_ideal_solar_cell_0.5_μm_thick_by_direct_absorption_percent": 0.0}, "measured": ["Measured: refractive index 1.735 (cebaite-(Ce), monoclinic, at 589 nm, middle principal value)."], "ground_state": {"method": "r²SCAN+U", "program": "dft", "energy_above_hull_meV_per_atom": 1, "magnetic_order": "ferromagnetic", "kind_of_order_is_decided_in_this_method": false}, "notes_on_the_results": {"notes": ["Every transition is moved up by 2.72 eV, which makes the least direct gap 4.72 eV, as in HSE06. That is also its band gap, to within 0.02 eV.", "The transition across r²SCAN+U's least direct gap, at the zone-boundary point k = (1, 0, 0), is forbidden or nearly so: its Kane energy 2|p|²/m is under 0.01 eV. No transition at that point up to 3.0 eV higher has a mean Kane energy of 1 eV.", "Direct absorption that is under 1 per μm, but can still matter in a thick piece, begins at the least direct gap of 4.72 eV.", "Some polarisation reaches 1 per μm at 6.52 eV, and at 6.84 eV all of them do, a spread of 0.32 eV. The first polarisation lies along b and the last at 33° from c, 90° apart. In between, the strongest absorption falls back to 0.92 per μm, at 6.66 eV.", "Up to 12 eV, the mean ε₂, smoothed by 0.1 eV, has a peak of 4.6 at 10.5 eV.", "The shift exceeds the gap that it corrects, so the strength of the absorption near the edge is uncertain. Where that absorption is strong, the index is uncertain too, even at long wavelengths. In a magnet one shift for all transitions is crude, and those within an ion's own shell, which colour many such crystals, are missing. Local fields, which are strong in a molecule or a molecular ion, would lower the index most along its bonds, and can halve the birefringence, though they hardly changed a carbonate's. r²SCAN+U misplaces the f levels of Ce, so the transitions from or to them are unreliable.", "The remaining notes are on the crystal's structure and ground state.", "The magnetic order is undecided, since the lowest states are too close to rank with confidence."]}, "run_times": {"this_property": ["HSE06 single point with band energies (54 atoms, 10 k-points, bands at 4 k-points, spin-polarised): 46 min on 32 vCPUs (AMD EPYC).", "r²SCAN+U single point with independent-particle optics, 2 runs (54 atoms, 60 k-points, spin-polarised): 7.4 min (1 k-point for the optics, 153 empty bands) and 44 min (234 empty bands, k·p interpolation between the k-points) on 16 vCPUs (AMD EPYC).", "Together these used 38 vCPU-hours."]}}